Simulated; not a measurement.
{"formula": "BaCa2MoN4", "space_group": "Pmn2_1", "property": "spin–orbit splittings at the band edges", "method": {"name": "r²SCAN with spin–orbit coupling", "program": "dft", "known_error": "In our tests on 11 semiconductors with no atom heavier than tellurium, r²SCAN's split-off energies were typically 5% under the measured ones (in Carrier and Wei, arXiv:cond-mat/0403409), while its gaps are usually too narrow, and its spin splittings have had only one test against measurement (Sakano et al., arXiv:1205.3005)."}, "notes": ["The bands, and so the gap, were made self-consistent with spin–orbit coupling, with no atom moved.", "Coordinates of k are in the reciprocal axes of the conventional cell.", "The remaining notes are on the crystal's structure and ground state.", "The gap in r²SCAN is typically 20 to 30% too narrow, by our tests."], "structure": {"cell": {"a": 7.934, "b": 6.324, "c": 5.848}, "sites": [["Ba", "2a", 0, 0.1522, 0], ["Ca", "4b", 0.2448, 0.329, 0.489], ["Mo", "2a", 0, 0.8058, 0.4738], ["N", "2a", 0, 0.1014, 0.5115], ["N", "2a", 0, 0.7646, 0.1591], ["N", "4b", 0.1949, 0.6817, 0.5938]], "relaxed_in": "r²SCAN", "starting_structure": "a calculated one from the Alexandria database"}, "values": {"r²SCAN_gap_without_the_coupling_eV": 2.83, "r²SCAN_gap_with_the_coupling_eV": 2.82, "valence_top_at": "zone-boundary point k = (0, 0.5, 0)", "conduction_bottom_at": "zone-boundary point k = (0, 0.5, 0)", "valence_spin_splitting_meV": 0, "valence_spin_splitting_coefficient_α_eV_Å": 0.12, "conduction_spin_splitting_meV": 0, "conduction_spin_splitting_coefficient_α_eV_Å": "under 0.05"}, "ground_state": {"method": "r²SCAN", "program": "dft", "energy_above_hull_meV_per_atom": 58, "magnetic_order": "none"}, "notes_on_the_results": {"notes": ["Without the coupling, neither edge is a threefold level that lies clear of the other bands, so no split-off energy is given.", "Spins at the valence edge: the band's two branches lie within 1 meV of each other. Near the zone-boundary point k = (0, 0.5, 0) they part by 2αk, with a linear coefficient α of 0.12 eV Å along [1 0 0] and next to nothing across it. The spins keep mostly to one axis, along [0 1 0]. Their component along it makes up 100% of their squared length, with each direction of k weighted by its splitting squared. Rashba's pattern makes up 51% of the spins' squared length, with the same weights.", "Spins at the conduction edge: the band's two branches lie within 1 meV of each other. Near the zone-boundary point k = (0, 0.5, 0) they have no splitting that is linear in k, or one with a coefficient under 0.05 eV Å. The fit gives about 0.020, which is too small to be resolved here.", "The remaining notes are on the crystal's structure and ground state.", "The crystal lies 58 meV per atom above another structure of this formula, one built by analogy with a form of BaCa₂WN₄, in space group Pbca."]}, "run_times": {"this_property": ["r²SCAN+SOC single point with band energies (16 atoms, 36 k-points, with a search for the band edges over many further k-points): 57 s on 16 vCPUs (AMD EPYC)."]}}